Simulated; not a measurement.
{"formula": "Sr3SmRhO6", "space_group": "R-3c", "property": "electric field gradients and quadrupole couplings", "method": {"name": "r²SCAN", "program": "our DFT code", "known_error": "In our tests on 74 crystals, 83 quadrupole couplings of various elements lay typically 10% from the measured ones, and within 25% four times in five, though small ones can be far off."}, "notes": ["The gradients are for atoms at rest. Vzz is the tensor's principal value of largest size. A coupling is the size of eQVzz/h, for the isotope's tabulated quadrupole moment Q (Stone, IAEA, INDC(NDS)-0833, 2021).", "Any hyperfine field from the 4f moments of Sm is left out.", "The remaining notes are on the crystal's structure and ground state.", "Sm is calculated as trivalent, with its 4f electrons held in the core, so their moment and levels are left out. Its PAW file is pslibrary's, regenerated with an added f projector that was set by agreement with VASP.", "Sm's empty 4f level may really lie below the conduction band, and narrow the gap.", "The gap in r²SCAN is usually too narrow, unless a real 4f level lies inside it."], "caution": "Some of these results are doubtful; see the notes after them.", "structure": {"cell": {"a": 9.808, "c": 11.466}, "sites": [["Sr", "18e", 0.3698, 0, 0.25], ["Sm", "6a", 0, 0, 0.25], ["Rh", "6b", 0, 0, 0], ["O", "36f", 0.0235, 0.1816, 0.3908]], "relaxed_in": "r²SCAN", "starting_structure": "a calculated one from the Materials Project"}, "values": {"sites": {"Sr": {"Vzz_1e21_V_per_m2": 4.6, "asymmetry": 0.93, "isotope": "87Sr", "quadrupole_coupling_size_MHz": 33.9, "highest_NQR_line_MHz": 5.24}, "Sm": {"Vzz_1e21_V_per_m2": null}, "Rh": {"Vzz_1e21_V_per_m2": 3.16, "asymmetry": 0.0}, "O": {"Vzz_1e21_V_per_m2": 8.29, "asymmetry": 0.21, "Vzz_axis": "towards a neighbouring Rh", "isotope": "17O", "quadrupole_coupling_size_MHz": 5.13, "highest_NQR_line_MHz": 1.53}}}, "ground_state": {"method": "r²SCAN", "program": "our DFT code", "energy_above_hull_meV_per_atom": 0, "magnetic_order_without_4f_moments": "none"}, "notes_on_the_results": {"notes": ["In 10²¹ V/m², Vzz comes out as −34.7 (asymmetry 0.00) at Sm. That isn't given as a value, since the 4f electrons are frozen as a round shell, which leaves out their own gradient.", "By Löwdin's projections, O's p orbital along the axis of Vzz holds 1.52 electrons, and the two across it 1.72 each on average. These counts move charge from anions to cations, so they compare only between sites with like neighbours, and to about 0.03 electron. In our tests an imbalance of under 0.2 electron followed the gradient poorly.", "Where the asymmetry is near 1, Vzz's sign and axis say little."]}, "run_times": {"this_property": ["Our DFT code, r²SCAN single point with electric field gradients (22 atoms, 128 k-points): 18 s on 4 vCPUs (AMD EPYC).", "Our DFT code, r²SCAN single point (22 atoms, 128 k-points): 26 s on 4 vCPUs (AMD EPYC).", "Together these used 2.9 vCPU-minutes."]}}